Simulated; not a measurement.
{"molecule": "Ru(allyl)Cl(CO)", "what": "The cross section and rate for the ionisation of (allyl)(carbonyl)chlororuthenium by electrons, with its polarisability, in the gas", "formula": "C4H5ClORu", "ligands": {"allyl": "allyl", "CO": "carbonyl"}, "about": "Each species is calculated as one molecule in vacuum, in its lowest form found. Molecules are chosen to fill series, and some have never been made.", "series": ["The ions of Ru(allyl)(CO)X, in the gas", "The ions of Ru(allyl)Cl(CO)ₙ, in the gas"], "method": {"structure": "The lowest form found of the neutral, a singlet, from starts that the learned potential OrbMol-v2 proposed. It was relaxed in ωB97X-D3(BJ), in PySCF.", "cross_section": "The binary-encounter-Bethe (BEB) model of Kim and Rudd (Phys. Rev. A 50, 3954), a formula with no fitted constant, on the binding and kinetic energies of Hartree–Fock orbitals from PySCF 2.15.1. Those are in def2-TZVP. The level with the largest share (50%) of the orbital that ωB97X-D3(BJ)'s ion lacks is moved to ωB97M-V's vertical ionisation energy, as is any that lies above that, and the others keep Hartree–Fock's energies, which are often too deep. The rates depend strongly on those levels, so they're rougher than the peak. It's the total over all the ions that a collision gives, but leaves out excitation followed by autoionisation. Orbitals of like energies are listed together. Atoms beyond Ne have that basis uncontracted, and SBKJC core potentials, after Huo and Kim (Chem. Phys. Lett. 319, 576). Ionisation from those cores is left out.", "on_G₀W₀'s_levels": "The same sum, on ωB97X-D3(BJ)'s orbitals in that basis, with their binding energies from PySCF's G₀W₀ (density-fitted, by analytic continuation), and with no level moved. Each estimates a band of the photoelectron spectrum, without spin–orbit coupling, though beyond about 20 eV a real band often breaks up into satellites. Levels that DFT puts deeper than 40 eV only keep DFT's energies, and are marked so. A level's make-up is Löwdin's, in the free atoms' orbitals.", "dipole_and_polarisability": "ωB97M-V without its VV10 term, in PySCF, with all electrons in x2c-TZVPPall and diffuse functions. The polarisability is the electronic part alone, from the dipole in small static fields."}, "checks_against_measurements": ["On 1 measured peak cross section of a transition metal's compound, BEB on Hartree–Fock's levels is off by 0.30 Å² (2.0%), but that is too few to judge. BEB on G₀W₀'s levels is off by 9.7%.", "The rates, and the cross sections away from the peak, aren't checked.", "On 23 measured first photoelectron bands of transition metals' compounds (mostly closed shells), G₀W₀ is off by a mean of 0.25 eV (2.6%) and at most 0.7 eV, which passes the limit of 5% that was set beforehand. Their deeper levels aren't checked.", "On 16 measured polarisabilities (of hydrides, halides, three metallocenes and OsO4), ωB97M-V is off by a mean of 0.31 Å³ (3.6%), which passes the limit of 6% that was set beforehand, as do its trends. It had no case like this one, so this counts as unchecked."], "vertical_ionisation_energy_eV": {"ωB97M-V": 8.52, "PBE0-D3(BJ)": 8.46, "r²SCAN-D4": 8.43, "B2GP-PLYP-D3(BJ)": 8.69, "CCSD(T)": 8.68}, "Hartree–Fock_orbitals_[binding_eV,kinetic_eV,electrons]": [[10.1, 47.3, 2, "moved to the ionisation energy"], [10.5, 36.7, 2], [10.6, 43.2, 2], [11.7, 57.0, 2], [12.1, 33.7, 2], [12.4, 37.3, 2], [13.2, 44.1, 2], [13.7, 34.8, 2], [15.5, 33.4, 2], [15.9, 30.2, 2], [17.1, 34.7, 2], [17.7, 49.7, 4], [18.2, 54.1, 2], [19.2, 31.3, 2], [21.9, 44.5, 2], [22.3, 56.4, 2], [26.0, 38.3, 2], [27.8, 15.6, 2], [30.6, 39.8, 2], [41.1, 77.2, 2], [61.0, 59.6, 6], [88.4, 37.2, 2], [307.6, 436.0, 8], [562.1, 794.4, 2]], "BEB_cross_section_Å²": {"10 eV": 0.223, "12 eV": 0.844, "15 eV": 2.64, "20 eV": 6.06, "30 eV": 11.5, "50 eV": 16.2, "70 eV": 17.4, "100 eV": 17.2, "200 eV": 14.0, "500 eV": 8.39, "1000 eV": 5.13}, "its_peak": {"eV": 79, "Å²": 17.5}, "BEB_rate_coefficient_for_Maxwellian_electrons_m³_per_s": {"kT = 2 eV": {"value": 4.9e-16, "with_the_methods'_highest_and_lowest_ionisation_energies": [4.7e-16, 5.1e-16]}, "kT = 3 eV": {"value": 3.7e-15, "with_the_methods'_highest_and_lowest_ionisation_energies": [3.6e-15, 3.7e-15]}, "kT = 5 eV": {"value": 2.3e-14, "with_the_methods'_highest_and_lowest_ionisation_energies": [2.2e-14, 2.3e-14]}, "kT = 10 eV": {"value": 1.2e-13, "with_the_methods'_highest_and_lowest_ionisation_energies": [1.2e-13, 1.2e-13]}}, "on_G₀W₀'s_levels": {"G₀W₀_levels_[binding_eV,kinetic_eV,electrons,make-up]": [[8.6, 53.3, 2, "64% Ru 4d"], [9.3, 47.9, 2, "46% Cl 3p, 40% Ru 4d"], [9.5, 51.3, 2, "48% Ru 4d, 26% Cl 3p"], [10.3, 43.0, 2, "39% Ru 4d, 34% Cl 3p"], [11.2, 34.1, 2, "54% Cl 3p, 20% Ru 4d"], [11.4, 37.5, 2, "36% Ru 4d, 34% Cl 3p"], [11.8, 38.0, 2, "35% Cl 3p, 30% Ru 4d"], [12.7, 33.2, 2, "39% C 2p, 31% Cl 3p"], [14.3, 34.4, 2, "64% C 2p, 29% H 1s"], [14.7, 31.3, 2, "57% C 2p, 25% H 1s"], [15.6, 40.3, 2, "57% C 2p, 24% O 2p"], [15.7, 50.8, 2, "57% O 2p, 34% C 2p"], [15.8, 58.0, 2, "30% O 2p, 21% Ru 4d"], [15.9, 43.6, 2, "44% C 2p, 37% O 2p"], [17.4, 31.1, 2, "58% C 2p, 24% H 1s"], [18.9, 65.2, 2, "37% O 2p, 26% C 2s"], [19.8, 34.5, 2, "36% C 2p, 29% H 1s"], [22.7, 39.4, 2, "49% C 2s, 23% H 1s"], [23.5, 15.9, 2, "91% Cl 3s"], [26.2, 40.6, 2, "63% C 2s"], [34.5, 78.3, 2, "57% O 2s"], [53.9, 60.0, 6, "98% Ru 4p", "DFT's"], [77.4, 37.4, 2, "95% Ru 4s", "DFT's"], [281.4, 435.4, 8, "99% C 1s", "DFT's"], [525.1, 793.7, 2, "100% O 1s", "DFT's"]], "BEB_cross_section_Å²": {"10 eV": 0.325, "12 eV": 1.39, "15 eV": 3.72, "20 eV": 8.0, "30 eV": 14.2, "50 eV": 19.3, "70 eV": 20.4, "100 eV": 20.0, "200 eV": 16.0, "500 eV": 9.5, "1000 eV": 5.78}, "its_peak": {"eV": 75, "Å²": 20.4}, "BEB_rate_coefficient_for_Maxwellian_electrons_m³_per_s": {"kT = 2 eV": 7.1e-16, "kT = 3 eV": 5.1e-15, "kT = 5 eV": 3e-14, "kT = 10 eV": 1.5e-13}, "agreement": "Its first level, at 8.62 eV, is 1% above ωB97M-V's vertical ionisation energy. Its peak is 17% above that on Hartree–Fock's levels, and its rate at kT = 3 eV is 40% above theirs."}, "in_ωB97M-V": {"dipole_moment_D": 4.54, "mean_polarisability_Å³": 14.9}, "atoms_in_ωB97X-D3(BJ)_Å": "Ru 0.000 0.000 0.000; C 1.309 -1.038 1.275; C 1.642 -1.367 -0.061; C 1.844 -0.293 -0.960; H 0.949 -1.812 1.942; H 1.838 -0.221 1.768; H 1.445 -2.364 -0.440; H 1.899 -0.490 -2.024; H 2.413 0.577 -0.628; Cl -1.516 1.662 0.174; C -0.923 -1.371 -0.681; O -1.495 -2.263 -1.118", "run_times": ["ωB97X-D3(BJ) relaxations of a neutral species, with its vibrations, and its single points in four functionals and with spin–orbit coupling, and its ions at that structure, its Hartree–Fock orbitals and its dipole in small fields, in PySCF (12 atoms): 1,443 s on 8 vCPUs (Intel Xeon).", "ωB97X-D3(BJ) single points of a neutral and its cation, with the neutral's Hartree–Fock orbitals and G0W0 levels, in PySCF (12 atoms): 159 s on 8 vCPUs (AMD EPYC)."]}